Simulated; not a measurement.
{"formula": "CaBiTeO6", "space_group": "P-31c", "property": "Bader charges", "method": {"name": "r²SCAN, with Bader's analysis of the density", "program": "our DFT code", "known_error": "In our tests on over 100 crystals, our DFT code's and VASP's mean charges of an element differed by 0.01 e in the median, and by about 0.3 e at most, in perchlorates, where our DFT code's match a calculation with all the electrons."}, "notes": ["A Bader charge is not an oxidation state: in a salt it's usually smaller, and in an alloy it also counts how the atoms share the space.", "Our own script averages the atoms' charges, and gives any maximum of the density on a bond between two like atoms of a non-metal or metalloid to those atoms.", "Electrons between the atoms, as in an electride, count as an atom's unless the density has a maximum there.", "The values leave out spin–orbit coupling.", "The remaining notes are on the crystal's structure and ground state.", "Without a U, r²SCAN can turn an insulating oxide or halide with moments into a metal.", "r²SCAN can give a metal moments that are too large, or that the real one lacks, and can choose the wrong order.", "By the formula's charges, its Bi or Te has a partly filled s shell, so in the real crystal those ions may split into two valences, and have no moments. In our tests the lowest forms of BaBiO₃, SrBiO₃ and BiO₂ had two Bi sites and no moments."], "caution": "The crystal's structure or ground state is in some doubt; see the notes after the results.", "structure": {"cell": {"a": 5.537, "c": 9.727}, "sites": [["Ca", "2b", 0, 0, 0], ["Bi", "2c", "1/3", "2/3", 0.25], ["Te", "2d", "2/3", "1/3", 0.25], ["O", "12i", 0.0414, 0.3821, 0.6369]], "relaxed_in": "r²SCAN", "starting_structure": "a calculated one from the Alexandria database"}, "values": {"mean_charges_e": {"Ca": 1.68, "Bi": 2.22, "Te": 3.4, "O": -1.22}, "mean_basin_volumes_Å3": {"Ca": 12.7, "Bi": 16.0, "Te": 8.6, "O": 15.3}}, "ground_state": {"method": "r²SCAN", "program": "our DFT code", "energy_above_hull_meV_per_atom": 97, "magnetic_order": "ferromagnetic", "kind_of_order_is_decided_in_this_method": false}, "notes_on_the_results": {"notes": ["The remaining notes are on the crystal's structure and ground state.", "The magnetic order is undecided, since a rougher run with opposed spins, which are slight within the atomic spheres, ended near or below parallel spins and wasn't followed up."]}, "run_times": {"this_property": ["Our DFT code, r²SCAN single point with Bader charges (18 atoms, 405 k-points, spin-polarised): 29 s on 16 vCPUs (AMD EPYC)."]}}